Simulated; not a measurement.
{"formula": "Zr3NiRhPtAl3", "space_group": "P-6", "property": "relaxed structure and formation energy", "method": {"name": "r²SCAN", "program": "dft", "known_error": "On alloys and other crystals with few anions or none in our tests, it missed measured formation enthalpies by 0.05 eV per atom and volumes by 1.5% on average. Its competing phases and elements may have used one too. Put on one zero, their energies agreed within 0.13 meV per atom in nine of ten, but about one magnetic run in fifty ended in another state."}, "notes": ["A learned potential took the relaxation's first steps, and DFT finished it. No distortion of lower symmetry was looked for, except any that an order of spins or orbitals brings, so the crystal may be unstable against one.", "The values with spin–orbit coupling rest on a further run, with no atom moved. All the others leave it out.", "The hull is built from a list of measured and predicted phases of these elements, in the same method. Most of those were relaxed by a learned potential and then loosely by DFT, which in a few left the potential's cell as it was.", "In our tests the cohesive energies of 22 transition metals missed by 0.4 eV per atom on average, and a compound carries its elements' errors in proportion.", "The states at the Fermi level are averaged over about 0.1 eV.", "The formation energy is relative to ω-Zr (lower in r²SCAN than its usual form), ferromagnetic fcc Ni, fcc Rh, fcc Pt and fcc Al.", "Our list of phases has no other structure of this formula, so none was compared."], "values": {"formation_energy_eV_per_atom": -0.918, "energy_above_hull_meV_per_atom": 0, "cohesive_energy_eV_per_atom": 5.76, "band_gap_eV": 0.0, "states_at_fermi_level_per_eV_per_atom": 0.43, "unenhanced_sommerfeld_coefficient_mJ_per_K2_per_mol_of_atoms": 1.02, "density_g_per_cm3": 7.76, "volume_Å3_per_atom": 16.91, "magnetic_order": "none", "formation_energy_with_spin_orbit_eV_per_atom": -0.918, "band_gap_with_spin_orbit_eV": 0.0, "states_at_fermi_level_with_spin_orbit_per_eV_per_atom": 0.41, "dimensions_of_bonding": 3, "is_polar": false, "nearest_neighbours_Å": {"Ni–Al": 2.46, "Pt–Al": 2.74, "Zr–Rh": 2.74}, "neighbours": {"Zr": "2 Rh at 2.74 Å, 2 Pt at 2.82 Å, 1 Ni at 2.86 Å, 6 Al (2 at 3.02 and 4 at 3.06 Å) and 2 Zr at 3.46 Å", "Ni": "6 Al at 2.46 Å and 3 Zr at 2.86 Å", "Rh": "6 Zr at 2.74 Å and 3 Al at 2.75 Å", "Pt": "3 Al at 2.74 Å and 6 Zr at 2.82 Å", "Al": "2 Ni at 2.46 Å (89° apart), 1 Pt at 2.74 Å, 1 Rh at 2.75 Å, 6 Zr (2 at 3.02 and 4 at 3.06 Å) and 2 Al at 3.03 Å"}, "shortest_distances_of_other_pairs_Å": {"Ni–Ni": 3.46, "Rh–Rh": 3.46, "Pt–Pt": 3.46}, "lowest_mixture_of_other_formulas": [{"formula": "Zr3RhPt2Al3", "space_group": "P-62m", "share_of_atoms": 0.5, "formation_energy_eV_per_atom": -1.071, "structure_is_from": "OQMD"}, {"formula": "ZrNiAl", "space_group": "P-62m", "share_of_atoms": 0.25, "formation_energy_eV_per_atom": -0.677, "structure_is_from": "the Materials Project"}, {"formula": "Zr3NiRh2Al3", "space_group": "P-62m", "share_of_atoms": 0.25, "formation_energy_eV_per_atom": -0.845, "structure_is_from": "OQMD"}], "energy_above_that_mixture_meV_per_atom": -2}, "structure": {"cell": {"a": 7.131, "c": 3.456}, "sites": [["Zr", "3j", 0.0082, 0.4054, 0], ["Ni", "1a", 0, 0, 0], ["Rh", "1d", "1/3", "2/3", 0.5], ["Pt", "1f", "2/3", "1/3", 0.5], ["Al", "3k", -0.0014, 0.7542, 0.5]], "relaxed_in": "r²SCAN", "before_relaxation": {"source": "a calculated one from the Open Quantum Materials Database", "space_group": "P-6", "cell": {"a": 7.136, "c": 3.522}, "sites": [["Zr", "3j", 0.0064, 0.4049, 0], ["Ni", "1a", 0, 0, 0], ["Rh", "1d", "1/3", "2/3", 0.5], ["Pt", "1f", "2/3", "1/3", 0.5], ["Al", "3k", 0.0007, 0.7545, 0.5]]}}, "notes_on_the_results": {"notes": ["No lower state came from starting with parallel spins."]}, "run_times": {"relaxation_and_ground_state": ["The learned potential PET-OMat, first guess at the structure, which DFT may not use (9 atoms): 10 s on 4 vCPUs (AMD EPYC).", "r²SCAN single point, 5 runs (9 atoms): from 11 s (250 k-points, light settings) to 25 s (686 k-points) on 4 vCPUs (AMD EPYC), summing to 84 s.", "r²SCAN relaxation (9 atoms, 297 k-points, 5 steps): 12 s on 16 vCPUs (AMD EPYC).", "r²SCAN single point with band energies (9 atoms, 396 k-points, bands at 176 k-points): 18 s on 16 vCPUs (AMD EPYC).", "r²SCAN single point with density of states (9 atoms, 144 k-points, 1,152-point k-mesh for the density of states): 24 s on 4 vCPUs (AMD EPYC).", "r²SCAN+SOC single point with density of states (9 atoms, 144 k-points, 1,152-point k-mesh for the density of states): 23 s on 16 vCPUs (Intel Xeon).", "Together these used 22 vCPU-minutes."]}}